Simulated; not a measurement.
{"material": "amorphous Ga₉₅In₅ oxide", "family": "amorphous oxide semiconductors", "design": {"base": "Ga", "second": "In", "second_percent": 5, "third": null, "third_percent": 0, "fourth": null, "fourth_percent": 0}, "nominal_atomic_percent": {"Ga": 38.0, "In": 2.0, "O": 60.0}, "method": "One cell of this glass, which learned potentials quenched from the melt and DFT then relaxed. One cell's values scatter about the glass's. Springs kept the hot anions from pairing. So fast a quench leaves more disorder than a real glass has, and the composition may really crystallise or unmix. VASP then calculated the cells in r²SCAN+rVV10 at one k-point, without spin. A cell counts as relaxed if no force is over 0.15 eV/Å. A learned potential proposes how the ions follow a strain or a field, and directions in which it slides are pinned. That can leave one cell's modulus a fifth too high. The moduli are Voigt's averages, an upper bound. Neighbours are counted within 1.32 times the cation's usual distance to its three nearest anions, and their means are over the cations. The mean bond length averages each kind of bond's median. The formation energy is from the elements' crystals and molecules, whose runs had their own cutoff and k-meshes, with no correction. The electrons' responses are plain r²SCAN's. The spectrum is of independent electrons on a finer mesh, with the empty bands raised by HSE06's shift. Tauc's line is fitted where α is 30,000 to 200,000 per cm, and no gap is given where it ends well below the cells' lowest transitions. The index is at 633 nm, from ε∞ in a finite field, with that spectrum's dispersion.", "check_against_measurements": {"summary": "Against measurements on dense films and bulk glasses of oxides and oxynitrides, this method's mean error, and its root-mean-square error in a change, were: density 1% low and 5% (45 cases); Young's modulus 18% low and 21% (29 cases); index 1% high and 3% (34 cases); dielectric constant κ 3% low and 37% (76 cases); Tauc gap 13% low and 23% (31 cases, and 1 with no value). Over amorphous materials of all sorts, they were 1% high and 2% for 50 bond lengths, and 1% high and 13% for 53 coordination numbers. No formation energy or thermal conductivity was compared.", "properties": {"density": {"bar": "met", "least_change_taken_as_resolved": "12%"}, "Young's modulus": {"bar": "missed, with an error in a change of 21% (23% among films), against a bar of 11% and 64% for predicting no change", "least_change_taken_as_resolved": "26%"}, "refractive index": {"bar": "missed, with an error in a change of 4.1% among films, against a bar of 3.5% and 19% for predicting no change", "least_change_taken_as_resolved": "7%"}, "dielectric constant κ": {"bar": "missed, with an error in a change of 37% (45% among films), against a bar of 15% and 90% for predicting no change", "least_change_taken_as_resolved": "57%"}, "mean bond length": {"bar": "missed, with an error in a change of 2.7% among films, against a bar of 2% and 22% for predicting no change", "least_change_taken_as_resolved": "4%"}, "mean coordination number": {"bar": "missed, with an error in a change of 13% (15% among films), against a bar of 10% and 69% for predicting no change", "least_change_taken_as_resolved": "17%"}}}, "atoms_in_the_cell": {"Ga": 38, "In": 2, "O": 60}, "density_g_per_cm3": 5.373, "youngs_modulus_gpa": 120.021, "mean_coordination": 4.575, "mean_bond_length_angstrom": 1.906, "formation_energy_ev_per_atom": -1.981, "static_dielectric_constant": 10.863, "refractive_index": 1.913, "bulk_modulus_gpa": 115.814, "shear_modulus_gpa": 45.213, "electronic_dielectric_constant": 3.546, "hse06_gap_between_levels_at_gamma_ev": 3.235, "failures": [], "structure_from_the_learned_potential": {"cubic_cell_side_angstrom": 10.603, "positions_angstrom": {"Ga": [[9.624, 10.152, 10.329], [0.016, 1.295, 7.699], [7.714, 10.184, 7.499], [5.925, 2.858, 9.485], [4.065, 4.128, 5.633], [1.447, 6.924, 8.817], [2.158, 10.351, 5.172], [3.021, 8.574, 0.285], [7.074, 5.744, 6.663], [7.976, 8.622, 4.748], [8.218, 2.112, 0.3], [7.252, 10.102, 2.065], [0.214, 8.715, 6.302], [2.471, 10.015, 8.306], [10.37, 4.41, 0.6], [5.479, 0.041, 10.012], [3.985, 1.918, 3.82], [5.016, 5.716, 0.794], [10.359, 6.559, 3.75], [6.164, 7.775, 9.184], [5.715, 6.27, 3.978], [8.125, 2.761, 7.3], [2.182, 5.773, 1.6], [8.815, 3.549, 3.37], [6.914, 0.894, 4.953], [10.057, 0.974, 4.756], [4.151, 6.196, 7.484], [4.332, 1.527, 6.989], [10.479, 7.235, 0.503], [6.239, 3.548, 2.909], [2.786, 7.145, 4.525], [10.335, 4.785, 6.796], [1.633, 0.106, 2.163], [2.255, 3.787, 8.419], [1.203, 1.732, 10.55], [3.607, 3.114, 0.988], [1.113, 3.82, 3.902], [9.068, 7.505, 8.435]], "In": [[7.946, 6.647, 1.729], [4.652, 9.444, 2.861]], "O": [[4.921, 1.477, 8.708], [1.644, 6.568, 3.227], [9.928, 7.592, 2.182], [7.382, 2.745, 4.233], [8.523, 0.307, 1.026], [8.465, 4.511, 6.687], [7.417, 6.844, 8.126], [9.214, 0.554, 8.795], [6.358, 6.874, 0.159], [3.393, 5.935, 5.778], [10.451, 6.369, 7.919], [4.938, 4.066, 10.41], [6.237, 5.489, 2.315], [0.882, 0.211, 3.795], [0.441, 5.122, 5.12], [1.841, 8.532, 5.203], [0.532, 3.49, 7.85], [6.677, 9.577, 8.972], [6.873, 9.596, 5.897], [5.307, 4.518, 4.357], [2.379, 1.695, 1.494], [6.395, 1.543, 0.126], [7.004, 6.814, 5.164], [1.332, 8.144, 10.248], [3.234, 0.063, 6.742], [1.065, 5.72, 0.032], [3.627, 4.724, 1.881], [7.094, 1.302, 6.869], [9.194, 8.946, 7.311], [0.586, 0.051, 0.584], [8.934, 5.385, 3.322], [1.489, 8.521, 7.761], [7.878, 3.302, 1.73], [2.754, 3.206, 4.435], [0.513, 0.048, 6.234], [10.307, 2.607, 3.824], [5.473, 4.935, 7.106], [3.652, 9.88, 9.745], [6.141, 0.241, 3.36], [4.865, 2.462, 2.311], [5.695, 9.629, 1.011], [4.439, 7.584, 3.777], [10.108, 2.662, 0.106], [9.165, 5.756, 0.26], [8.577, 0.031, 4.331], [0.847, 4.375, 2.151], [1.457, 0.949, 8.783], [3.405, 3.175, 7.116], [9.598, 2.059, 6.381], [7.712, 3.11, 9.087], [9.273, 8.339, 10.091], [9.723, 7.836, 5.007], [2.757, 9.281, 1.937], [3.432, 0.206, 3.923], [4.553, 7.668, 8.371], [2.637, 5.607, 8.386], [7.358, 8.399, 2.932], [2.352, 3.172, 10.124], [5.058, 1.954, 5.357], [3.565, 6.905, 0.733]]}}, "structure_relaxed_by_dft": {"cubic_cell_side_angstrom": 10.587, "positions_angstrom": {"Ga": [[9.61, 10.143, 10.31], [0.02, 1.324, 7.686], [7.706, 10.19, 7.512], [5.924, 2.882, 9.45], [4.073, 4.092, 5.617], [1.444, 6.892, 8.83], [2.156, 10.323, 5.172], [3.024, 8.562, 0.284], [7.052, 5.736, 6.656], [7.954, 8.614, 4.757], [8.21, 2.119, 0.296], [7.252, 10.102, 2.081], [0.214, 8.697, 6.312], [2.467, 9.99, 8.301], [10.34, 4.403, 0.574], [5.468, 0.063, 10.007], [3.992, 1.899, 3.787], [5.012, 5.706, 0.796], [10.343, 6.57, 3.75], [6.138, 7.782, 9.178], [5.717, 6.261, 3.97], [8.102, 2.776, 7.273], [2.177, 5.754, 1.578], [8.824, 3.553, 3.374], [6.894, 0.898, 4.955], [10.036, 0.963, 4.743], [4.141, 6.182, 7.468], [4.343, 1.503, 6.979], [10.458, 7.244, 0.51], [6.255, 3.543, 2.906], [2.778, 7.119, 4.508], [10.325, 4.78, 6.78], [1.642, 0.087, 2.171], [2.256, 3.755, 8.405], [1.211, 1.722, 10.547], [3.618, 3.107, 0.985], [1.127, 3.818, 3.878], [9.042, 7.482, 8.433]], "In": [[7.926, 6.648, 1.724], [4.659, 9.415, 2.862]], "O": [[4.904, 1.486, 8.71], [1.629, 6.563, 3.198], [9.895, 7.608, 2.186], [7.395, 2.723, 4.233], [8.517, 0.321, 1.028], [8.455, 4.519, 6.651], [7.384, 6.83, 8.123], [9.191, 0.562, 8.774], [6.347, 6.884, 0.17], [3.399, 5.906, 5.755], [10.429, 6.347, 7.908], [4.924, 4.078, 10.381], [6.236, 5.479, 2.307], [0.867, 0.175, 3.794], [0.462, 5.12, 5.108], [1.834, 8.5, 5.203], [0.524, 3.453, 7.827], [6.665, 9.579, 8.971], [6.851, 9.601, 5.905], [5.346, 4.503, 4.37], [2.396, 1.684, 1.515], [6.392, 1.57, 0.123], [6.985, 6.829, 5.174], [1.32, 8.156, 10.241], [3.242, 0.041, 6.733], [1.056, 5.72, 10.586], [3.629, 4.715, 1.902], [7.051, 1.32, 6.877], [9.172, 8.932, 7.309], [0.587, 0.043, 0.596], [8.917, 5.392, 3.324], [1.492, 8.49, 7.76], [7.889, 3.315, 1.727], [2.765, 3.194, 4.412], [0.512, 0.05, 6.24], [10.313, 2.593, 3.812], [5.465, 4.9, 7.125], [3.65, 9.883, 9.741], [6.114, 0.264, 3.355], [4.884, 2.46, 2.29], [5.691, 9.63, 1.013], [4.427, 7.555, 3.753], [10.095, 2.651, 0.074], [9.14, 5.761, 0.252], [8.552, 0.012, 4.305], [0.846, 4.358, 2.118], [1.461, 0.947, 8.777], [3.389, 3.138, 7.095], [9.557, 2.046, 6.349], [7.719, 3.135, 9.069], [9.236, 8.333, 10.086], [9.703, 7.826, 5.014], [2.763, 9.239, 1.949], [3.426, 0.189, 3.913], [4.52, 7.67, 8.357], [2.629, 5.577, 8.357], [7.319, 8.385, 2.939], [2.344, 3.179, 10.125], [5.054, 1.955, 5.341], [3.547, 6.875, 0.692]]}}, "run_times": ["melt and quench on the learned potential PET-MAD-S 1.6 (with VASP's single points, to correct its pressure), 6 runs (100 atoms): 2,442 to 5,435 s each on 16 vCPUs (AMD EPYC, Intel Xeon).", "r²SCAN+rVV10 relaxation in VASP, 6 runs (100 atoms): 579 to 6,853 s each on 16 vCPUs (AMD EPYC, Intel Xeon).", "r²SCAN response to a field in VASP, 4 runs (100 atoms): 1,282 to 3,383 s each on 16 vCPUs (AMD EPYC, Intel Xeon).", "r²SCAN+rVV10 force constants in VASP, 4 runs (100 atoms): 1,182 to 1,715 s each on 16 vCPUs (AMD EPYC, Intel Xeon).", "r²SCAN+rVV10 elastic constants in VASP, 6 runs (100 atoms): 1,715 to 4,396 s each on 16 vCPUs (AMD EPYC).", "HSE06 levels in VASP, 4 runs (100 atoms): 382 to 957 s each on 16 vCPUs (AMD EPYC).", "r²SCAN optical spectrum in VASP, 4 runs (100 atoms): 1,150 to 6,360 s each on 16 vCPUs (AMD EPYC, Intel Xeon)."]}